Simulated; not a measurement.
{"formula": "Cu2BSe3", "space_group": "Cmc2_1", "property": "relaxed structure and formation energy", "method": {"name": "r²SCAN", "program": "dft", "known_error": "On compounds other than oxides and halides in our tests, it missed measured formation enthalpies by 0.06 eV per atom and volumes by 1.6% on average. Its competing phases and elements may have used any of our builds. Put on one zero, their energies agreed within 0.13 meV per atom in nine of ten, but about one magnetic run in fifty ended in another state."}, "notes": ["A learned potential took the relaxation's first steps, and DFT finished it. No distortion of lower symmetry was looked for, except any that an order of spins or orbitals brings, so the crystal may be unstable against one.", "The hull is built from a list of measured and predicted phases of these elements, in the same method. Most of those were relaxed by a learned potential and then loosely by DFT, which in a few left the potential's cell as it was.", "In our tests the cohesive energies of 22 transition metals missed by 0.4 eV per atom on average, and a compound carries its elements' errors in proportion.", "The states at the Fermi level are averaged over about 0.1 eV.", "A label such as Se1 counts that element's sites, in the structure's order.", "The formation energy is relative to fcc Cu, α-rhombohedral B and trigonal Se.", "Our list of phases has no other structure of this formula, so none was compared."], "structure": {"cell": {"a": 11.034, "b": 6.458, "c": 6.083}, "sites": [["Cu", "8b", 0.1597, 0.1606, 0], ["B", "4a", 0, 0.3472, 0.4788], ["Se", "4a", 0, 0.3598, 0.8364], ["Se", "8b", 0.1527, 0.19, 0.3841]], "relaxed_in": "r²SCAN", "before_relaxation": {"source": "a calculated one from the Alexandria database", "space_group": "Cmc2_1", "cell": {"a": 11.122, "b": 6.514, "c": 6.137}, "sites": [["Cu", "8b", 0.1587, 0.1599, 0], ["B", "4a", 0, 0.3481, 0.4774], ["Se", "4a", 0, 0.361, 0.8339], ["Se", "8b", 0.1525, 0.1915, 0.3842]]}}, "values": {"formation_energy_eV_per_atom": -0.197, "energy_above_hull_meV_per_atom": 28, "cohesive_energy_eV_per_atom": 3.79, "band_gap_eV": 0.0, "states_at_fermi_level_per_eV_per_atom": 0.61, "unenhanced_sommerfeld_coefficient_mJ_per_K2_per_mol_of_atoms": 1.44, "density_g_per_cm3": 5.74, "volume_Å3_per_atom": 18.06, "magnetic_order": "none", "dimensions_of_bonding": 3, "is_polar": true, "nearest_neighbours_Å": {"B–Se": 2.05, "Cu–Se": 2.35}, "neighbours": {"Cu": "4 Se at 2.35 to 2.40 Å [CuSe₄ tetrahedron]", "B": "4 Se (2 at 2.05, 1 at 2.08 and 1 at 2.18 Å)", "Se1": "2 B at 2.08 and 2.18 Å (117° apart) and 2 Cu at 2.40 Å", "Se2": "1 B at 2.05 Å and 3 Cu (1 at 2.35, 1 at 2.37 and 1 at 2.39 Å)"}, "shortest_distances_of_other_pairs_Å": {"Cu–Cu": 3.53}, "lowest_mixture_of_other_formulas": [{"formula": "Cu3BSe4", "space_group": "I-42m", "share_of_atoms": 0.889, "formation_energy_eV_per_atom": -0.224, "structure_is_from": "Alexandria"}, {"formula": "BSe", "space_group": "C2/m", "share_of_atoms": 0.111, "formation_energy_eV_per_atom": -0.238, "structure_is_from": "our own calculations"}], "energy_above_that_mixture_meV_per_atom": 28}, "notes_on_the_results": {"notes": ["Through its 4 Se, Cu shares corners with 7 Cu (Cu–Se–Cu 95 to 107°) and 5 B. Through its 4 Se, B shares corners with 10 Cu and 2 B (B–Se–B 117°).", "No lower state came from starting with parallel or opposed spins."]}, "run_times": {"relaxation_and_ground_state": ["The learned potential PET-MAD, first guess at the structure, which DFT may not use (12 atoms): 16 s on 4 vCPUs (AMD EPYC).", "r²SCAN single point, 6 runs (12 atoms): from 21 s (144 k-points, light settings) to 60 s (384 k-points) on 4 vCPUs (AMD EPYC), summing to 3.8 min.", "r²SCAN single point, 5 runs (spin-polarised, light settings): from 12 s (12 atoms, 144 k-points) to 20 s (24 atoms, 72 k-points) on 16 vCPUs (AMD EPYC), summing to 77 s.", "r²SCAN relaxation (12 atoms, 180 k-points, 5 steps): 18 s on 16 vCPUs (AMD EPYC).", "r²SCAN single point with band energies (12 atoms, 192 k-points, bands at 179 k-points): 22 s on 16 vCPUs (AMD EPYC).", "Together these used 47 vCPU-minutes."]}}